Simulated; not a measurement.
{"formula": "Sc3Te4", "space_group": "C2/m", "property": "phonon-limited electrical resistivity", "method": {"name": "An attempt at harmonic phonons and their coupling to the electrons by linear response in r²SCAN, without spin–orbit coupling, and then at the Boltzmann equation, whose result our own script scales to the converged plasma energy", "program": "dft", "known_error": "In our tests it gave 0.35 to 1.6 times the measured resistivities of 37 compounds, and typically 0.85 times."}, "notes": ["Spin fluctuations are left out, and if they are strong here they would add to the resistivity.", "The second relaxation and the linear response have no dispersion forces."], "caution": "Some of these results are doubtful; see the notes after them.", "values": {"resistivity_300K_microohm_cm": null}, "structure": {"cell": {"a": 15.221, "b": 4.114, "c": 7.209, "beta": 117.87}, "sites": [["Sc", "2a", 0, 0, 0], ["Sc", "4i", 0.254, 0, 0.2735], ["Te", "4i", 0.1182, 0, 0.4528], ["Te", "4i", 0.3709, 0, 0.0373]], "relaxed_in": "r²SCAN+rVV10", "starting_structure": "a calculated one from the Alexandria database"}, "ground_state": {"method": "r²SCAN+rVV10", "program": "dft", "energy_above_hull_meV_per_atom": 5, "magnetic_order": "antiferromagnetic", "kind_of_order_is_decided_in_this_method": false}, "notes_on_the_results": {"notes": ["No value is given. The ground state has moments, which a run in PBEsol didn't keep, and this calculation is of the crystal without them.", "The run's numbers follow all the same. They may be far off.", "The DFT code relaxed the crystal again in r²SCAN, where its volume is 1.7% larger. Linear response gave its harmonic phonons and their coupling to the electrons, on a mesh that stands for a supercell 12 Å wide. The electrons' smearing of 0.4 eV, with which the phonons were calculated, can hide a weak charge-density wave. For the sums over the Fermi surface, the phonons and their coupling were interpolated onto a much denser mesh.", "By the Boltzmann equation, phonons give a perfect crystal 83.1 μΩ cm at 300 K, as the inverse of its mean conductivity. Its principal values are 54.1 along b, 78.0 at 3° to c and 209 at 25° to a.", "Carriers, in r²SCAN: a plasma energy of 1.91 eV, 0.54 states per eV per atom at the Fermi level, and a root mean square speed of 0.27 × 10⁶ m/s. The plasma energy is a root mean square over directions. Its principal values are 1.14 at 25° to a, 1.85 at 3° to c and 2.50 along b. The density of states is averaged over much less than 0.1 eV, and a mean over that range differs from it.", "Scattering: λ = 0.23, and λ_tr = 0.27 with each collision counted by how much it turns the current. Half of λ_tr comes from phonons under 21.7 meV. The lifetime, by Drude's formula, is 16.1 fs.", "In μΩ cm, the resistivity is 1207 λ_tr over the square of the plasma energy in eV, times 0.95 for how fully 300 K excites the phonons, and times 0.97 for the rest: the current favours the states that scatter least, and the bands change within kT of the Fermi level. With only the temperature and the phonons' excitation changed, as in Ziman's formula, it rises by 0.364% per K at 300 K, and falls to 12.6 μΩ cm at 77 K, where that formula errs high. Half of the resistivity at 77 K comes from phonons under 12.9 meV.", "The mean free path, weighted by the current, is 5.10 nm. A square wire 8 nm wide along b, the best of three directions at right angles, would have 69.4 μΩ cm, if its walls scatter every electron diffusely. Wires in other directions may differ: in our two tests on cubic metals, they gave up to 7% more in NiAl, and about twice as much in ReO₃.", "By Drude's formula, the resistivity is scaled from the plasma energy on the Fermi surface's mesh to the converged one. The mean free path isn't scaled, and its change with the mesh isn't given. With an eighth of the points on the mesh for the Fermi surface, the resistivity comes out 4% lower, and changes by up to 5% along single directions, and the wire's differs by 5%. That is usually mostly the coarser mesh's own error, and no error bar. The full mesh's density of states is within 3% of the converged one. The phonons' own mesh wasn't refined. The phonons were calculated directly at none of the wavevectors that would double the primitive cell, so an instability there could be missed.", "The remaining notes are on the crystal's structure and ground state.", "The crystal lies 5 meV per atom above another structure of this formula, one built by analogy with a form of Y₃Te₄, in space group Pbam.", "The magnetic order is undecided, since the lowest states are too close to rank with confidence. DFT often gives a metal weak moments that the real one lacks, so this one's may not be real."]}, "run_times": {"this_property": ["r²SCAN single point (7 atoms, 48 k-points): 7 s on 4 vCPUs (Intel Xeon).", "r²SCAN single point (7 atoms, 480 k-points): 5 s on 16 vCPUs (AMD EPYC).", "r²SCAN relaxation (7 atoms, 200 k-points, 5 steps): 9 s on 16 vCPUs (Intel Xeon).", "r²SCAN DFPT electron–phonon coupling with its ground state, Boltzmann resistivity and Eliashberg equations (7 atoms, 243 k-points, 9-point q-mesh, 4,608-point fine k- and q-mesh): 44 min on 60 vCPUs (Intel Xeon).", "Together these used 44 vCPU-hours."]}}